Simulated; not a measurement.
{"formula": "KNa3Zn2Ge2", "space_group": "Pm", "property": "electric field gradients and quadrupole couplings", "method": {"name": "r²SCAN", "program": "dft", "known_error": "These runs use's own PAW data, which differ from the ground state's."}, "notes": ["The gradients are for atoms at rest. Vzz is the tensor's principal value of largest size. A coupling is the size of eQVzz/h, for the isotope's tabulated quadrupole moment Q (Stone, IAEA, INDC(NDS)-0833, 2021). A site's number counts its element's sites in the structure's order."], "caution": "Some of these results are doubtful; see the notes after them.", "structure": {"cell": {"a": 5.938, "b": 5.551, "c": 6.277, "beta": 103.47}, "sites": [["K", "1a", 0, 0, 0], ["Na", "1a", 0.358, 0, 0.6621], ["Na", "1b", 0.0842, 0.5, 0.3789], ["Na", "1b", 0.7223, 0.5, 0.6994], ["Zn", "2c", 0.5499, 0.251, 0.1877], ["Ge", "1a", 0.7894, 0, 0.4612], ["Ge", "1b", 0.3003, 0.5, 0.9211]], "relaxed_in": "r²SCAN", "starting_structure": "a calculated one from the Open Quantum Materials Database"}, "values": {"sites": {"K": {"Vzz_1e21_V_per_m2": -1.35, "asymmetry": 0.37, "isotope": "39K", "quadrupole_coupling_size_MHz": 1.97, "highest_NQR_line_MHz": 1.01}, "Na1": {"Vzz_1e21_V_per_m2": -0.55, "asymmetry": 0.83, "Vzz_axis": "towards a neighbouring Ge", "isotope": "23Na", "quadrupole_coupling_size_MHz": 1.39, "highest_NQR_line_MHz": 0.768}, "Na2": {"Vzz_1e21_V_per_m2": -0.41, "asymmetry": 0.52, "Vzz_axis": "along its bonds to Ge and Na", "isotope": "23Na", "quadrupole_coupling_size_MHz": 1.04, "highest_NQR_line_MHz": 0.542}, "Na3": {"Vzz_1e21_V_per_m2": 0.62, "asymmetry": 0.7, "Vzz_axis": "at 83° to its shortest bond (to Ge)", "isotope": "23Na", "quadrupole_coupling_size_MHz": 1.57, "highest_NQR_line_MHz": 0.845}, "Zn": {"Vzz_1e21_V_per_m2": -14.3, "asymmetry": 0.07, "isotope": "67Zn", "quadrupole_coupling_size_MHz": 42.3, "highest_NQR_line_MHz": 12.7}, "Ge1": {"Vzz_1e21_V_per_m2": -3.33, "asymmetry": 0.4, "isotope": "73Ge", "quadrupole_coupling_size_MHz": 15.8, "highest_NQR_line_MHz": 2.6}, "Ge2": {"Vzz_1e21_V_per_m2": -3.3, "asymmetry": 0.7, "isotope": "73Ge", "quadrupole_coupling_size_MHz": 15.7, "highest_NQR_line_MHz": 2.5}}}, "ground_state": {"method": "r²SCAN", "program": "dft", "energy_above_hull_meV_per_atom": 22, "magnetic_order": "none"}, "notes_on_the_results": {"notes": ["At K, Zn, Ge1 and Ge2, a coarser mesh of k-points may change the gradient by up to a quarter, or by 0.04 × 10²¹ V/m² where it is small.", "Where the asymmetry is near 1, Vzz's sign and axis say little.", "The remaining notes are on the crystal's structure and ground state.", "The ground state's bands, in r²SCAN, touch or overlap only slightly, and that functional can close a real gap."]}, "run_times": {"this_property": ["r²SCAN single point with electric field gradients (8 atoms, 1,904 k-points): 56 s on 16 vCPUs (Intel Xeon).", "r²SCAN single point with electric field gradients on a coarser k-mesh as a check (8 atoms, 924 k-points): 76 s on 4 vCPUs (Intel Xeon).", "Together these used 20 vCPU-minutes."]}}